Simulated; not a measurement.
{"formula": "FeTiF6", "space_group": "P-1", "property": "magnetic ground state among collinear orders", "method": {"name": "r²SCAN+U (U = 2.5 eV on Fe and 1.4 eV on Ti)", "program": "dft", "known_error": "On oxides and halides with a U in our tests, it told rightly whether a magnet has a net moment or is an antiferromagnet in 158 of 184, missed measured ordered moments by 0.3 μB on average, and gave an order to 10 of 11 that really have none. Its competing phases and elements may have used one too. Put on one zero, their energies agreed within 0.13 meV per atom in nine of ten, but about one magnetic run in fifty ended in another state."}, "notes": ["The moments are spins alone, and a site's is that within a sphere whose radius is about 0.4 of its atom's shortest bond.", "In our tests on five chlorides and bromides, the gap in r²SCAN with a U was up to 1.5 eV too narrow. We have tested no fluoride, whose gap may be several eV too narrow.", "With a U, an order of the d orbitals can distort a crystal far more than it really does."], "caution": "Some of these results are doubtful; see the notes after them.", "structure": {"cell": {"a": 5.184, "b": 5.191, "c": 5.481, "alpha": 90.61, "beta": 118.04, "gamma": 119.42}, "sites": [["Fe", "1a", 0, 0, 0], ["Ti", "1g", 0, 0.5, 0.5], ["F", "2i", 0.1026, 0.8451, 0.7399], ["F", "2i", 0.1081, 0.7374, 0.267], ["F", "2i", 0.471, 0.6286, 0.7366]], "relaxed_in": "r²SCAN+U (U = 2.5 eV on Fe and 1.4 eV on Ti)", "starting_structure": "a calculated one, made by putting other elements into a structure from the Materials Project or the Crystallography Open Database and relaxing it with the learned potential PET-OMat"}, "values": {"magnetic_order": "antiferromagnetic", "kind_of_order_is_decided_in_this_method": true, "net_moment_μB_per_formula_unit": 0.0, "site_moments_μB": {"Fe": [3.48, -3.48]}, "list_of_orders": [{"order": "the ground state's order (spins opposed in half of the Fe–Fe pairs at 5.19 Å, all at 5.23 Å and 1/3 at 5.49 Å)", "energy_meV_per_magnetic_atom": -1.5}, {"order": "spins opposed in all of the Fe–Fe pairs at 5.19 Å, none at 5.23 Å and 1/3 at 5.49 Å", "energy_meV_per_magnetic_atom": -1.4}, {"order": "spins opposed in none of the Fe–Fe pairs at 5.19 Å, none at 5.23 Å and all at 5.49 Å", "energy_meV_per_magnetic_atom": -1.4}, {"order": "spins opposed in all of the Fe–Fe pairs at 5.19 Å, none at 5.23 Å and 2/3 at 5.49 Å", "energy_meV_per_magnetic_atom": -0.4}, {"order": "parallel spins", "energy_meV_per_magnetic_atom": 0}]}, "ground_state": {"method": "r²SCAN+U", "program": "dft", "energy_above_hull_meV_per_atom": 0}, "notes_on_the_results": {"notes": ["By their coarse meshes of k-points, the list's energies can be several meV off.", "The crystal's relaxation began in space group R-3 with 8 atoms in the primitive cell, and didn't keep that symmetry.", "Spins are opposed in half of the Fe–Fe pairs at 5.19 Å and in all at 5.23 Å. The spins form alternating (010) layers, 4.3 Å apart.", "This is the lowest state found from nine collinear starts. The list's distances and energies, per Fe, are from rougher runs with fewer k-points, on the structure relaxed from parallel spins. With the full k-points, and relaxed only where that promised a gain, this state lies 1.5 meV per Fe below parallel spins. Relaxing this order promised next to no gain, so its structure is the one to which the parallel start relaxed. The list leaves out further states, from −0.4 up.", "The electrons with a U may settle in several states, and this is the lowest that a search found in this cell. The orbitals with a U have less symmetry than the starting structure, and the atoms were free to follow. A run that starts from free atoms' orbitals, with high parallel spins, ends instead in a metal. Before DFT's relaxation, which may have begun from a structure that a learned potential had relaxed, that lies 84 meV per atom above the lowest state that a search of the orbitals finds."]}}